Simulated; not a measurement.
{"formula": "Ti11Se4", "space_group": "C2/m", "property": "surface energy and work function", "of": {"face": "(1 0 0)", "terminations": ["half a plane of Ti, with Ti at 0.27 Å, Se at 0.36 Å, Se at 0.48 Å, Se at 0.96 Å, 2 Ti at 2.14 Å and 2 Ti at 2.59 Å beneath it as cut", "Se, with Ti at 0.80 Å, Ti at 1.15 Å, half a plane of Ti at 2.28 Å and Ti at 2.55 Å beneath it as cut"]}, "method": {"name": "r²SCAN on a slab", "program": "dft"}, "notes": ["The cut isn't flat, but goes round some atoms.", "The cut breaks 25.7 Ti–Ti (2.85 to 3.49 Å) and 21.2 Ti–Se (2.51 to 2.72 Å) bonds per nm², for the two new faces together.", "The slab's two sides differ, so its energy and stress are their means, and any pair of numbers is in the order of the terminations.", "The slab is bare and stoichiometric. A learned potential (PET-OMat) chose its cut and starting positions, from which r²SCAN relaxed it, with its middle held.", "The remaining notes are on the crystal's structure and ground state.", "r²SCAN can give a metal moments that are too large, or that the real one lacks, and can choose the wrong order."], "caution": "Some of these results are doubtful; see the notes after them.", "values": {"mean_surface_energy_J_per_m2": null, "work_function_eV": null}, "structure": {"cell": {"a": 25.611, "b": 3.431, "c": 19.249, "beta": 117.97}, "sites": [["Ti", "2a", 0, 0, 0], ["Ti", "4i", 0.0033, 0, 0.2472], ["Ti", "4i", 0.0242, 0, 0.4335], ["Ti", "4i", 0.0839, 0, 0.935], ["Ti", "4i", 0.117, 0, 0.1963], ["Ti", "4i", 0.1173, 0, 0.7102], ["Ti", "4i", 0.1449, 0, 0.3958], ["Ti", "4i", 0.1606, 0, 0.5822], ["Ti", "4i", 0.1996, 0, 0.0991], ["Ti", "4i", 0.2117, 0, 0.93], ["Ti", "4i", 0.271, 0, 0.4652], ["Ti", "4i", 0.2779, 0, 0.2934], ["Ti", "4i", 0.2896, 0, 0.6554], ["Ti", "4i", 0.4026, 0, 0.1668], ["Ti", "4i", 0.4029, 0, 0.9374], ["Ti", "4i", 0.4319, 0, 0.4284], ["Ti", "4i", 0.4883, 0, 0.8745], ["Se", "4i", 0.304, 0, 0.8002], ["Se", "4i", 0.3097, 0, 0.1849], ["Se", "4i", 0.3309, 0, 0.0101], ["Se", "4i", 0.3904, 0, 0.5321], ["Se", "4i", 0.4098, 0, 0.7203], ["Se", "4i", 0.4694, 0, 0.321]], "relaxed_in": "r²SCAN", "starting_structure": "a calculated one from the Materials Project", "slab": {"atoms": 90, "thickness_A": 11.3, "surface_cell": {"a": 6.86, "b": 19.55, "gamma": 100.1}}}, "ground_state": {"method": "r²SCAN", "program": "dft", "energy_above_hull_meV_per_atom": 1, "magnetic_order": "antiferromagnetic"}, "notes_on_the_results": {"notes": ["The slab, or the cell that it's set against, may not have kept the crystal's state of spins and orbitals. More than 3.5 Å below the face, neighbouring atoms move 0.5 Å against each other as the slab relaxes, so it may no longer be a piece of this crystal. So its figures are unreliable, and none is given as a value."], "on_the_method": {"known_error": "None applies, since it gives no value."}}, "run_times": {"this_property": ["The learned potential PET-OMat, first guess at the structure, which DFT may not use (90 atoms): 12 s on 4 vCPUs (Intel Xeon).", "The learned potential PET-OMat, screening and relaxations of candidate slabs, 3 runs (at most 96 atoms): from 1.7 min (1 face) to 3.0 min (3 faces) on 16 vCPUs (AMD EPYC), summing to 6.5 min.", "r²SCAN relaxation in a fixed cell (90 atoms, 18 k-points, spin-polarised, cell with vacuum, 6 steps): 9.6 min on 32 vCPUs (AMD EPYC).", "r²SCAN relaxation in a fixed cell (90 atoms, 18 k-points, spin-polarised, cell with vacuum, 11 steps): 71 s on one H100 GPU.", "r²SCAN single point, 3 runs (90 atoms, spin-polarised): from 23 s (160 k-points) to 40 s (40 k-points, cell with vacuum) on one H100 GPU, summing to 92 s.", "r²SCAN single point, 2 runs (90 atoms, spin-polarised): 13 min (40 k-points, cell with vacuum) and 13 min (144 k-points) on 32 vCPUs.", "r²SCAN relaxation in a fixed cell, 2 runs (90 atoms, spin-polarised, cell with vacuum): 12 min (18 k-points, 9 steps) and 16 min (12 k-points, 11 steps) on 32 vCPUs (AMD EPYC).", "r²SCAN single point, 2 runs (90 atoms, spin-polarised, cell with vacuum): 12 min (24 k-points) and 19 min (32 k-points) on 16 vCPUs (AMD EPYC).", "r²SCAN relaxation in a fixed cell, with its SCF unconverged, 2 runs (90 atoms, 18 k-points, spin-polarised, cell with vacuum): 2.2 to 4.9 h each on 32 vCPUs.", "r²SCAN relaxation in a fixed cell, out of memory (90 atoms, 18 k-points, spin-polarised, cell with vacuum): 13 s on 32 vCPUs (AMD EPYC).", "Together these used 270 vCPU-hours and 2.7 min of an H100.", "These runs were for 5 cuts of its faces together."]}}